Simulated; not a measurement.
{"formula": "Y3CoAu", "space_group": "C2/m", "property": "plasma frequency and Fermi velocity", "method": {"name": "r²SCAN", "program": "The DFT code and BoltzTraP2 26.3.1", "known_error": "In our tests on 28 metals, its plasma frequencies missed the measured ones by 13% in the median and were mostly too high, most of all in the magnets Fe and FeSn, at 1.7 and 2.6 times the measured."}, "notes": ["BoltzTraP2 interpolated the bands from 2416 irreducible k-points. The sums over the Fermi surface are at 300 K, without spin–orbit coupling. The plasma frequency is Drude's, unscreened. All electrons are taken to have one mean free path λ, which isn't calculated. Correlations that make electrons heavier are left out.", "These are the figures of the magnetic order that is given, and can change much with that order.", "The remaining notes are on the crystal's structure and ground state.", "r²SCAN puts the magnetic metals Cr, Fe and Co too low in energy beside many of their compounds, so one that has been made can seem unstable, most of all where that element is among its competing phases.", "r²SCAN can give a metal moments that are too large, or that the real one lacks, and can choose the wrong order."], "caution": "The crystal's structure or ground state is in some doubt; see the notes after the results.", "values": {"plasma_frequency_eV": 2.05, "rms_fermi_velocity_1e5_m_per_s": 2.05, "resistivity_times_mean_free_path_1e-16_ohm_m2": 26.5, "lowest_plasma_frequency_eV": 1.87, "highest_plasma_frequency_eV": 2.36, "resistivity_times_mean_free_path_along_best_axis_1e-16_ohm_m2": 21.8, "resistivity_times_mean_free_path_along_worst_axis_1e-16_ohm_m2": 30.4}, "structure": {"cell": {"a": 10.069, "b": 6.351, "c": 8.438, "beta": 116.17}, "sites": [["Y", "4i", 0.0193, 0, 0.2215], ["Y", "4i", 0.2909, 0, 0.665], ["Y", "4i", 0.3199, 0, 0.1433], ["Co", "4g", 0, 0.3215, 0], ["Au", "4h", 0, 0.2741, 0.5]], "relaxed_in": "r²SCAN", "starting_structure": "a calculated one from the Alexandria database"}, "ground_state": {"method": "r²SCAN", "program": "dft", "energy_above_hull_meV_per_atom": 127, "magnetic_order": "antiferromagnetic", "kind_of_order_is_decided_in_this_method": false}, "notes_on_the_results": {"notes": ["The plasma frequency is 2.36 eV along b, 1.90 at 12° from a and 1.87 at 12° from the normal to the ab plane, with a root mean square of 2.05. On their own k-mesh, these sums have 0.93 states per eV and atom at the Fermi level.", "The resistivity times λ is 21.8 × 10⁻¹⁶ Ω m² along b, 29.3 at 5° from the normal to the ab plane and 30.4 at 5° from a, with a harmonic mean of 26.5.", "The remaining notes are on the crystal's structure and ground state.", "The magnetic order is undecided, since the lowest states are too close to rank with confidence."]}, "run_times": {"this_property": ["r²SCAN single point with band energies, 16 runs (20 atoms, 192 k-points, spin-polarised): from 73 s (bands at 131 k-points) to 5.1 min (bands at 403 k-points) on 16 vCPUs, summing to 37 min.", "BoltzTraP2, band interpolation and Boltzmann transport, 5 runs (20 atoms): from 6 s (26 bands, 52 irreducible k-points) to 50 s (28 bands, 2,416 irreducible k-points) on 4 vCPUs (Intel Xeon), summing to 83 s.", "Together these used 9.9 vCPU-hours."]}}